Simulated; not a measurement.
{"formula": "CeZr2N4", "space_group": "R-3m", "property": "band gap", "method": {"name": "HSE06, without phonons or spin–orbit coupling, but for the values that name the coupling", "program": "dft", "known_error": "In our three tests on gaps that end in an empty f level, HSE06 without spin–orbit coupling lay 0 to 1.1 eV above the measured optical gap."}, "notes": ["HSE06's band edges were sought on its k-mesh, at points where the ground state's bands lie at or near their edges, and where its own levels pointed to a narrower gap. So a place that symmetry doesn't fix is usually taken from those bands, and is only rough.", "Coordinates of k are in the reciprocal axes of the conventional cell."], "caution": "The crystal's structure or ground state is in some doubt; see the notes after the results.", "values": {"band_gap_eV": 2.19, "gap_type": "indirect", "valence_top_at": "Γ", "conduction_bottom_at": "near k = (0.33, 0.34, 0.5)", "least_direct_gap_eV": 2.25, "least_direct_gap_at": "Γ", "band_gap_with_spin_orbit_eV": 2.15}, "structure": {"cell": {"a": 3.573, "c": 25.105}, "sites": [["Ce", "3a", 0, 0, 0], ["Zr", "6c", 0, 0, 0.2193], ["N", "6c", 0, 0, 0.1315], ["N", "6c", 0, 0, 0.3817]], "relaxed_in": "r²SCAN", "starting_structure": "a calculated one, made by putting other elements into a structure from the Materials Project or the Crystallography Open Database and relaxing it with the learned potential PET-OMat"}, "ground_state": {"method": "r²SCAN", "program": "dft", "energy_above_hull_meV_per_atom": 41, "band_gap_eV": 1.19, "magnetic_order": "none"}, "notes_on_the_results": {"notes": ["The gap with spin–orbit coupling is HSE06's, less the 0.04 eV that the coupling takes from the gap in r²SCAN on this structure.", "The remaining notes are on the crystal's structure and ground state.", "The crystal lies 41 meV per atom above another structure of this formula, one from Alexandria in space group Cmcm."]}, "run_times": {"this_property": ["HSE06 single point with band energies (7 atoms, 200 k-points, bands at 2 k-points): 26 s on 16 vCPUs (AMD EPYC).", "r²SCAN+SOC single point with band energies (7 atoms, 100 k-points, with a search for the band edges over many further k-points): 10 s on 16 vCPUs (Intel Xeon).", "Together these used 9.6 vCPU-minutes.", "Of these, the runs added for a study of the band edges with spin–orbit coupling (methods run: r²SCAN+SOC) used 2.7 vCPU-minutes.", "A calculation may also rest on runs that weren't added for it."]}}